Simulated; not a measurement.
{"formula": "NaYS2", "space_group": "R-3m", "property": "orbital make-up of the electronic states", "method": {"name": "r²SCAN, with Löwdin's projections of the states", "program": "our DFT code", "known_error": "In our tests on 61 crystals, our DFT code and VASP agreed within 0.05 eV on a centre and 1 point on a share nine times in ten, but another choice of orbitals often changes a share by 10 to 60% of itself, and typically moves a centre by 0.1 eV, or by 0.3 for an early metal's d and 0.7 for a metal's p."}, "notes": ["Our DFT code projects the states on free atoms' orbitals, made orthogonal by Löwdin's method, and our own script averages over energy, so counts and shares are approximate.", "A shell's centre is the mean energy of the middle 80% of its filled states, over all its element's atoms, and its marks are the means around their 10% and 90% points. Its count includes its share of the bonds, so a formally empty shell has one too.", "Energies are from the valence-band top, and states are counted down to −17 eV. A shell may have gaps between its marks, so its centre is a mean and needn't be a level. Weight in a distant band can pull a mark far out, and the centre too.", "The shares of the highest filled and the lowest empty state are means over any states that are degenerate with them. Those within 0.3 eV can differ, since a flatter band nearby can outweigh that state.", "The rest of the states lies in shells that aren't named, such as most elements' outer s, or in no orbital, as between the atoms. Most metals' empty p shells aren't projected on, so their neighbours' counts and shares take in part of that weight.", "The d shell of Y is wide enough to take in part of the neighbours' states, so its weight in the filled states can be too high.", "The remaining notes are on the crystal's structure and ground state.", "The gap in r²SCAN is typically 20 to 30% too narrow, by our tests."], "caution": "The crystal's structure or ground state is in some doubt; see the notes after the results.", "values": {"filled_shells": {"Y 4d": {"electrons_per_atom": 1.7, "centre_eV": null, "lower_mark_eV": null, "upper_mark_eV": -1.1}, "S 3p": {"electrons_per_atom": 4.9, "centre_eV": -1.5, "lower_mark_eV": -2.6, "upper_mark_eV": -0.5}}, "shares_within_0.3_eV_of_the_valence_band_top_percent": {"S 3p": 96, "Y 4d": 2, "the rest": 2}, "shares_within_0.3_eV_of_the_conduction_band_bottom_percent": {"Y 4d": 79, "S 3p": 9, "the rest": 11}, "shares_of_the_highest_filled_state_percent": {"S 3p": 99, "the rest": 1}, "shares_of_the_lowest_empty_state_percent": {"Y 4d": 81, "S 3p": 8, "the rest": 12}}, "structure": {"cell": {"a": 3.976, "c": 19.862}, "sites": [["Na", "3a", 0, 0, 0], ["Y", "3b", 0, 0, 0.5], ["S", "6c", 0, 0, 0.2428]], "relaxed_in": "r²SCAN", "starting_structure": "a measured one from the Crystallography Open Database"}, "ground_state": {"method": "r²SCAN", "program": "our DFT code", "energy_above_hull_meV_per_atom": 0, "magnetic_order": "none"}, "notes_on_the_results": {"notes": ["Part of Y 4d lies far down, among the s bands, which pull its lower mark down to −11.2 eV, and can pull its centre too, which comes out at −2.85 eV, so neither is given as a value.", "The remaining notes are on the crystal's structure and ground state.", "Learned potentials relaxed some other structures of this formula and put them higher, and DFT didn't calculate them, so one may still be lower."]}, "run_times": {"this_property": ["Our DFT code, r²SCAN single point with density of states (4 atoms, 8×8×8 k-mesh, 16×16×16 k-mesh for the density of states): 16 s on 4 vCPUs (AMD EPYC)."]}}